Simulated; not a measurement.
{"formula": "GaNbO4", "space_group": "Pnc2", "property": "effective masses", "method": {"name": "r²SCAN without spin–orbit coupling or phonons, as the bare bands' conductivity masses, averaged over each edge's carriers at 300 K", "program": "The DFT code and BoltzTraP2 26.3.1"}, "notes": ["A carrier's mass is the harmonic mean over directions.", "The distance to the next band is the least at one k-point, among the states within 0.1 eV of the edge.", "Coordinates of k are in the reciprocal axes of the conventional cell.", "The remaining notes are on the crystal's structure and ground state.", "In a wide-gap oxide of Ti, V, Nb, Ta, Mo or W, the gap in r²SCAN is typically 0 to 15% below the measured edge of absorption, by our tests."], "caution": "Some of these results are doubtful; see the notes after them.", "values": {"electron_mass_mₑ": 3.6, "electron_masses_by_direction_mₑ": {"along a": 2.9, "along b": 4.0, "along c": 4.3}, "electron_density_of_states_mass_mₑ": 13, "effective_density_of_conduction_states_at_300_K_per_cm3": 1.2e+21, "conduction_bottom_at": "near k = (0.3, 0.1, 0.5)", "distance_to_the_next_conduction_band_eV": 0.0, "hole_mass_mₑ": 2.3, "hole_masses_by_direction_mₑ": {"along c": 1.0, "along a": 5.2, "along b": 9.5}, "hole_density_of_states_mass_mₑ": 6.2, "effective_density_of_valence_states_at_300_K_per_cm3": 3.9e+20, "valence_top_at": "near k = (0.11, 0, 0)", "distance_to_the_next_valence_band_eV": 0.24}, "structure": {"cell": {"a": 4.913, "b": 4.657, "c": 5.58}, "sites": [["Ga", "2a", 0, 0, 0], ["Nb", "2b", 0.5, 0, 0.3658], ["O", "4c", 0.1809, 0.2295, 0.2783], ["O", "4c", 0.3248, 0.7241, 0.5569]], "relaxed_in": "r²SCAN", "starting_structure": "a calculated one from the Alexandria database"}, "ground_state": {"method": "r²SCAN", "program": "dft", "energy_above_hull_meV_per_atom": 22, "magnetic_order": "none"}, "notes_on_the_results": {"notes": ["The remaining notes are on the crystal's structure and ground state.", "The crystal lies 22 meV per atom above another structure of this formula, one from the Materials Project in space group C2/m."], "on_the_method": {"known_error": "We have no test on bands as narrow as its electrons', whose masses depend strongly on the functional, and whose real carriers often hop as small polarons, while in our tests the holes' masses of nine semiconductors were 13% off HSE06's."}}, "run_times": {"this_property": ["r²SCAN single point with band energies, 3 runs (12 atoms, 72 k-points): from 9 s (bands at 40 k-points) to 14 s (bands at 84 k-points) on 4 vCPUs (AMD EPYC), summing to 32 s.", "r²SCAN single point with band energies, 4 runs (12 atoms, 72 k-points): from 10 s (bands at 287 k-points) to 13 s (bands at 320 k-points) on 16 vCPUs (AMD EPYC), summing to 45 s.", "BoltzTraP2, band interpolation and Boltzmann transport (12 atoms, 8 bands, 623 irreducible k-points): 35 s on 4 vCPUs (AMD EPYC).", "Together these used 16 vCPU-minutes."]}}